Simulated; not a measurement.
{"formula": "ScIrPdSn", "space_group": "F-43m", "property": "band gap", "method": {"name": "HSE06, without phonons or spin–orbit coupling", "program": "dft", "known_error": "In our tests HSE06 closed several narrow gaps, of up to 0.3 eV, and an optical one of 0.75 eV. A zero can also be false where the real crystal has a lower symmetry."}, "values": {"band_gap_eV": 0.0, "band_gap_with_spin_orbit_eV": null}, "structure": {"cell": {"a": 6.487}, "sites": [["Sc", "4a", 0, 0, 0], ["Ir", "4c", 0.25, 0.25, 0.25], ["Pd", "4d", 0.75, 0.75, 0.75], ["Sn", "4b", 0.5, 0.5, 0.5]], "relaxed_in": "r²SCAN", "starting_structure": "a calculated one from the Alexandria database"}, "ground_state": {"method": "r²SCAN", "program": "dft", "energy_above_hull_meV_per_atom": 50, "band_gap_eV": 0.0, "band_gap_with_spin_orbit_eV": 0.0, "magnetic_order": "none"}, "notes_on_the_results": {"notes": ["HSE06 with spin–orbit coupling wasn't run, since so plain a metal would have no gap with it either."]}, "run_times": {"this_property": ["HSE06 single point with band energies (4 atoms, 6×6×6 k-mesh, bands at 2 k-points): 13 s on 16 vCPUs (AMD EPYC)."]}}